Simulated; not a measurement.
{"formula": "CsI2", "space_group": "I4/mmm", "property": "Bader charges", "method": {"name": "r²SCAN+rVV10, with Bader's analysis of the density", "program": "our DFT code", "known_error": "In our tests on over 100 crystals, our DFT code's and VASP's mean charges of an element differed by 0.01 e in the median, and by about 0.3 e at most, in perchlorates, where our DFT code's match a calculation with all the electrons."}, "notes": ["Sites are numbered by element in the order of the structure's list, and are given only where an element's atoms differ by 0.05 e or more.", "A Bader charge is not an oxidation state: in a salt it's usually smaller, and in an alloy it also counts how the atoms share the space.", "Our own script averages the atoms' charges, and gives any maximum of the density on a bond between two like atoms of a non-metal or metalloid to those atoms.", "The values leave out spin–orbit coupling.", "The remaining notes are on the crystal's structure and ground state.", "The gap of a halide in r²SCAN+rVV10 is typically 25 to 35% too narrow, by our tests.", "With spin–orbit coupling a gap in r²SCAN+rVV10 is usually too narrow, so it needn't be nearer the real one than the gap without."], "values": {"mean_charges_e": {"Cs": 0.82, "I": -0.41}, "charges_of_unlike_sites_e": {"I1": -0.6, "I2": -0.22}, "mean_basin_volumes_Å3": {"Cs": 40.1, "I": 52.7}}, "structure": {"cell": {"a": 5.073, "c": 24.165}, "sites": [["Cs", "4e", 0, 0, 0.1429], ["I", "4e", 0, 0, 0.3048], ["I", "4e", 0, 0, 0.4401]], "relaxed_in": "r²SCAN+rVV10", "starting_structure": "a calculated one, made by putting other elements into a structure from the Materials Project or the Crystallography Open Database and relaxing it with the learned potential PET-OMat"}, "ground_state": {"method": "r²SCAN+rVV10", "program": "our DFT code", "energy_above_hull_meV_per_atom": 38, "magnetic_order": "none"}, "notes_on_the_results": {"notes": ["The basins leave out 6% of the cell, where the density is under 0.001 electrons per bohr³."]}, "run_times": {"this_property": ["Our DFT code, r²SCAN+rVV10 single point with Bader charges (6 atoms, 128 k-points): 30 s on 4 vCPUs (Intel Xeon)."]}}